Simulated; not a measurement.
{"formula": "Dy2O3", "space_group": "P-3m1", "property": "refractive index and optical absorption", "method": {"name": "r²SCAN by independent particles, moved to HSE06's gap, without excitons, local fields, phonons or spin–orbit coupling", "program": "our DFT code"}, "notes": ["The 4f electrons of Dy are held in the core, so every transition from or to them is missing, and the real crystal can absorb light below these onsets.", "The remaining notes are on the crystal's structure and ground state.", "Dy is calculated as trivalent, with its 4f electrons held in the core, so their moment and levels are left out. Its PAW file is pslibrary's, regenerated with an added f projector that was set by agreement with VASP.", "The gap in r²SCAN is usually too narrow, but the 4f levels that are left out, above all Pr's and Tb's, can really lie inside a wide gap, and make the real one narrower still."], "caution": "The crystal's structure or ground state is in some doubt; see the notes after the results.", "values": {"refractive_index_at_long_wavelengths": 1.99, "electronic_permittivity": 3.97, "refractive_index_at_589_nm": 2.02, "refractive_index_at_589_nm_by_polarisation": {"across c": 2.04, "along c": 2.0}, "birefringence_at_long_wavelengths": 0.038, "birefringence_at_589_nm": 0.038, "abbe_number": 45, "onset_of_direct_absorption_at_1_per_μm_eV": 6.0, "onset_above_band_gap_eV": 0.25, "onset_of_direct_absorption_at_10_per_μm_eV": 6.27, "direct_absorption_at_589_nm_per_μm": 0, "efficiency_of_an_ideal_solar_cell_0.5_μm_thick_by_direct_absorption_percent": 0.0}, "measured": ["Measured on Dy2O3 (phase not stated): electronic permittivity 3.42 (optical-region permittivity, evaporated thin film, amorphous or polycrystalline).", "Measured on Dy2O3 (Ia-3): electronic permittivity 3.42 (optical region, evaporated thin film).", "Measured on Dy2O3 (cubic, Ia-3): refractive index 1.9757 (single crystal, at 589 nm, 298 K).", "Measured on Dy2O3 (Ia-3): refractive index 2.09.", "Measured on Dy2O3 (Ia-3): refractive index 1.9757 (single crystal, at 589.3 nm, small-prism refractometry).", "Measured on Dy2O3 (C, Ia-3): refractive index 1.974 (at 589 nm)."], "structure": {"cell": {"a": 3.656, "c": 5.808}, "sites": [["Dy", "2d", "1/3", "2/3", 0.2491], ["O", "1a", 0, 0, 0], ["O", "2d", "1/3", "2/3", 0.6459]], "relaxed_in": "r²SCAN", "starting_structure": "a calculated one from the Open Quantum Materials Database"}, "ground_state": {"method": "r²SCAN", "program": "our DFT code", "energy_above_hull_meV_per_atom": 44, "magnetic_order_without_4f_moments": "none"}, "notes_on_the_results": {"notes": ["Every transition is moved up by 0.84 eV, which makes the least direct gap 5.95 eV, as in HSE06. The band gap in HSE06 is 5.75 eV, and without phonons nothing is absorbed between the two.", "The transition across r²SCAN's least direct gap, at Γ, is allowed: its Kane energy 2|p|²/m is 3.45 eV, as a mean over polarisations (0.00 across c and 10 along c).", "Some polarisation reaches 1 per μm at 5.95 eV, and at 6.24 eV all of them do, a spread of 0.29 eV. By axis, it is first reached at 6.24 eV across c and 5.95 eV along c.", "Up to 13 eV, the mean ε₂, smoothed, has peaks of 6.8 at 9.1 eV and 7.2 at 11.6 eV.", "The onsets share the error of HSE06's gap. In our tests on crystals other than halides to which it gave 4 to 6 eV, HSE06 missed 14 measured band gaps by 0.4 eV on average, nearly always too narrow, and 28 edges of absorption by as much, either way.", "The remaining notes are on the crystal's structure and ground state.", "The crystal lies 44 meV per atom above another structure of this formula, one from the Materials Project in space group Ia-3."], "on_the_method": {"known_error": "We have no test with 4f electrons held in the core, and in our tests on 54 other crystals with direct gaps over 1.2 eV, it missed the refractive index measured below the gap by 3% on average."}}, "run_times": {"this_property": ["Our DFT code, HSE06 single point with band energies (5 atoms, 100 k-points, bands at 4 k-points): 22 s on 16 vCPUs (AMD EPYC).", "Our DFT code, r²SCAN single point with independent-particle optics, 2 runs (5 atoms, 288 k-points): 3 s (1 k-point for the optics, 21 empty bands) and 21 s (26 empty bands) on 4 vCPUs (AMD EPYC).", "Together these used 7.5 vCPU-minutes."]}}